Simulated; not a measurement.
{"series": "Loss of L from NiL3 as a neutral molecule, in the gas", "what_changes": "the ligand L", "about": "These values are gathered from the members' own records, and the series may have further members that aren't given here. A pair of members is compared in the methods that have both. The methods disagree on it if two put it in opposite orders, each by more than any stated margin, and it's otherwise too close to tell if one is within that margin. Signs are counted likewise. A percentage is null where the mean size is within the margin. Agreement between methods doesn't show that they're right.", "quantities": [{"quantity": "the reaction's enthalpy at 298 K, in kJ/mol", "methods_and_checks": ["Single points, in Gaussian bases, on PBE0-D3(BJ) structures, with shared vibrational and spin–orbit terms. CCSD(T) is in a triple-zeta basis, with MP2's correction to quadruple zeta. A member may never have been made. The check that follows covers only the members that are marked as within it. On 25 measured binding enthalpies of neutral ligands (mostly CO on transition metals, and amines and ethers on group 13), ωB97M-V is off by a mean of 13 kJ/mol (12%), and misses the marks that were set beforehand."], "members": [{"member": "Ni(CO)3 (L = CO, carbonyl)", "note": "It's within the check.", "ωB97M-V": 125.1, "PBE0-D3(BJ)": 141.9, "r²SCAN-D4": 167.1, "ωB97M(2)": 165.5, "CCSD(T)": 140.4}, {"member": "Ni(PF3)3 (L = PF3, trifluorophosphine)", "note": "It's within the check.", "ωB97M-V": 139.3, "PBE0-D3(BJ)": 152.1, "r²SCAN-D4": 168.8, "ωB97M(2)": 167.5, "CCSD(T)": 153.6}, {"member": "Ni(PMe3)3 (L = PMe3, trimethylphosphine)", "note": "It's within the check.", "ωB97M-V": 130.5, "PBE0-D3(BJ)": 143.8, "r²SCAN-D4": 157.9, "ωB97M(2)": 167.6, "CCSD(T)": 139.1}], "agreement": {"margin": 4.0, "all methods": {"on_each_member's_sign": {"agree": 3, "disagree": 0}, "on_each_pair's_order": {"agree": 0, "disagree": 1, "too_close_to_tell": 2}}, "PBE0-D3(BJ) against ωB97M-V": {"on_each_member's_sign": {"agree": 3, "disagree": 0}, "on_each_pair's_order": {"agree": 2, "disagree": 0, "too_close_to_tell": 1}, "mean_difference": 14.3, "mean_absolute_difference_as_percent_of_the_mean_size": 10.9, "mean_absolute_difference_in_changes_between_members_as_percent_of_their_mean_size": 28.2}, "r²SCAN-D4 against ωB97M-V": {"on_each_member's_sign": {"agree": 3, "disagree": 0}, "on_each_pair's_order": {"agree": 1, "disagree": 1, "too_close_to_tell": 1}, "mean_difference": 33.0, "mean_absolute_difference_as_percent_of_the_mean_size": 25.0, "mean_absolute_difference_in_changes_between_members_as_percent_of_their_mean_size": 102.8}, "ωB97M(2) against ωB97M-V": {"on_each_member's_sign": {"agree": 3, "disagree": 0}, "on_each_pair's_order": {"agree": 0, "disagree": 0, "too_close_to_tell": 3}, "mean_difference": 35.2, "mean_absolute_difference_as_percent_of_the_mean_size": 26.8, "mean_absolute_difference_in_changes_between_members_as_percent_of_their_mean_size": 85.9}, "CCSD(T) against ωB97M-V": {"on_each_member's_sign": {"agree": 3, "disagree": 0}, "on_each_pair's_order": {"agree": 2, "disagree": 0, "too_close_to_tell": 1}, "mean_difference": 12.7, "mean_absolute_difference_as_percent_of_the_mean_size": 9.7, "mean_absolute_difference_in_changes_between_members_as_percent_of_their_mean_size": 47.2}}}, {"quantity": "the length of the bond that breaks, in Å", "methods_and_checks": ["Relaxed in PBE0-D3(BJ), in the DFT code. On 33 measured gas-phase bond lengths, PBE0-D3(BJ) is off by a mean of 0.009 Å (0.5%), and passes the marks that were set beforehand."], "members": [{"member": "Ni(CO)3 (L = CO, carbonyl)", "PBE0-D3(BJ)": 1.783}, {"member": "Ni(PF3)3 (L = PF3, trifluorophosphine)", "PBE0-D3(BJ)": 2.073}, {"member": "Ni(PMe3)3 (L = PMe3, trimethylphosphine)", "PBE0-D3(BJ)": 2.112}]}]}